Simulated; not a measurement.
{"formula": "ZnNiMnO4", "space_group": "P4_122", "property": "band gap and magnetic moments under pressure", "method": {"name": "r²SCAN+U (U = 2.4 eV on Ni and 1.7 eV on Mn), from cells of slightly less and more volume with the shape and atoms relaxed, at 0 K", "program": "dft", "known_error": "In our tests of r²SCAN on nine mostly stiff crystals without moments, the gap's dE/d ln V was on average 1.0 eV from the measured one and its dE/dP 7 meV per GPa, though a soft crystal's error per GPa can be many times that, and those tests say nothing of a magnet's slopes."}, "notes": ["The remaining notes are on the crystal's structure and ground state.", "In our tests on oxides, the gap in r²SCAN with a U missed measured ones by 0.5 eV on average, and was about as often too wide as too narrow.", "r²SCAN+U can choose the wrong magnetic order, or give one to a crystal that really has none."], "values": {"gap_slope_with_pressure_meV_per_GPa": 6.5, "gap_slope_with_log_volume_eV": -1.25, "least_direct_gap_slope_with_log_volume_eV": -2.29, "log_moment_slope_with_log_volume": 0.44, "hydrostatic_bulk_modulus_GPa": 191}, "structure": {"cell": {"a": 5.874, "c": 8.223}, "sites": [["Zn", "4c", 0.2476, 0.2476, 0.375], ["Ni", "4a", 0, 0.252, 0], ["Mn", "4b", 0.5, 0.25, 0], ["O", "8d", 0.0319, 0.2674, 0.7514], ["O", "8d", 0.2658, 0.4833, 0.9819]], "relaxed_in": "r²SCAN+U (U = 2.4 eV on Ni and 1.7 eV on Mn)", "starting_structure": "a guess, made by putting other elements into another crystal's structure, and relaxing or resizing it with learned potentials"}, "ground_state": {"method": "r²SCAN+U", "program": "dft", "energy_above_hull_meV_per_atom": 0, "band_gap_eV": 1.42, "magnetic_order": "ferrimagnetic"}, "notes_on_the_results": {"notes": ["With 2% less and more volume (steps of 0.02 in ln V), and the shape and atoms relaxed, in the same magnetic order, the pressure changes by +3.98 and −3.64 GPa, which is a bulk modulus of 191 GPa. Each 1% of volume changes a by 0.32% and c by 0.36%.", "The r²SCAN+U gap changes by +25 meV when squeezed and by −25 meV when stretched, so dE/d ln V is −1.25 eV and dE/dP is 6.5 meV per GPa.", "The least direct gap changes by +46 meV when squeezed and by −45 meV when stretched, so its dE/d ln V is −2.29 eV and its dE/dP is 12.0 meV per GPa.", "The integral of the spin density's size, which is 0.74 μB per atom, changes by −0.86% when squeezed and by +0.89% when stretched, so d ln m/d ln V is 0.44. The net moment doesn't change."]}, "run_times": {"this_property": ["r²SCAN+U relaxation in a fixed cell, 5 runs (28 atoms, 150 k-points, spin-polarised): from 39 s (2 steps) to 91 s (4 steps) on 16 vCPUs, summing to 4.7 min.", "r²SCAN+U single point with band energies, 3 runs (28 atoms, 150 k-points, bands at 17 k-points, spin-polarised): 28 to 30 s each on 16 vCPUs (AMD EPYC), summing to 86 s.", "Together these used 98 vCPU-minutes."]}}